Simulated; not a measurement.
{"formula": "La2AgAu2", "space_group": "P4/mbm", "property": "Mössbauer parameters", "of": {"nucleus": "197Au"}, "method": {"name": "r²SCAN", "program": "dft", "known_error": "Those of linear gold(I) were 11 to 38% too small, and those of square-planar gold(III) up to 1.9 mm/s off, most of all where the measured one is near zero."}, "notes": ["Spin–orbit coupling is left out, which can move the gradients at and beside Au. In our tests it moved some heavy elements' by next to nothing, and Bi's in Bi₂Se₃ by over half.", "The line was fitted to shifts from −1.47 to +2.45 mm/s, so one outside that range may be further off."], "values": {"sites": {"Au": {"isomer_shift_mm_per_s": null, "quadrupole_splitting_mm_per_s": 2.03, "Vzz_1e21_V_per_m2": 19.1, "asymmetry": 0.07, "Vzz_axis": "along c"}}}, "structure": {"cell": {"a": 8.058, "c": 4.02}, "sites": [["La", "4g", 0.1723, 0.6723, 0], ["Ag", "2b", 0, 0, 0.5], ["Au", "4h", 0.3715, 0.8715, 0.5]], "relaxed_in": "r²SCAN", "starting_structure": "a calculated one from the Open Quantum Materials Database"}, "ground_state": {"method": "r²SCAN", "program": "dft", "energy_above_hull_meV_per_atom": 25, "magnetic_order": "none"}, "notes_on_the_results": {"notes": ["The parameters are for atoms at rest. Velocities are for the γ ray of 77.3 keV. The splitting has the sign of eQVzz, for the ground level's tabulated quadrupole moment Q of +547 mb (Stone, IAEA, INDC(NDS)-0833, 2021).", "At Au the isomer shift comes out as +7.48 mm/s.", "By Löwdin's projections in the DFT code, Au's d orbitals hold 9.57 electrons, and dxy + dx²−y² − (dxz + dyz)/2 − dz² is +0.02, with z along the axis of Vzz. These counts move charge from anions to cations, so they compare only between sites with like neighbours, and to about 0.03 electron. A positive imbalance makes Vzz more positive, but uneven p orbitals, which aren't counted, often outweigh it.", "The isomer shift is against a source in Pt, from the density at the nucleus by a straight line that is fitted to the measured shifts of 12 sites. It misses those by nearly a fifth of their range, so the shift isn't given as a value."]}, "run_times": {"this_property": ["r²SCAN single point with electric field gradients (10 atoms, 1,400 k-points): 3.5 min on 4 vCPUs (Intel Xeon).", "r²SCAN single point with electric field gradients on a coarser k-mesh as a check (10 atoms, 704 k-points): 75 s on 4 vCPUs (Intel Xeon).", "r²SCAN single point (10 atoms, 350 k-points): 46 s on 4 vCPUs (Intel Xeon).", "Together these used 22 vCPU-minutes."]}}